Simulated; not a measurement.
{"formula": "SrPtAuIn2", "space_group": "P4/nmm", "property": "electric field gradients and quadrupole couplings", "method": {"name": "r²SCAN", "program": "dft", "known_error": "These runs use's own PAW data, which differ from the ground state's."}, "notes": ["The gradients are for atoms at rest. Vzz is the tensor's principal value of largest size. A coupling is the size of eQVzz/h, for the isotope's tabulated quadrupole moment Q (Stone, IAEA, INDC(NDS)-0833, 2021). A site's number counts its element's sites in the structure's order.", "Spin–orbit coupling is left out, which can move the gradients at and beside Pt, Au and In. In our tests it moved some heavy elements' by next to nothing, and Bi's in Bi₂Se₃ by over half.", "We haven't compared a gradient at Pt with measurement, so the known error doesn't cover it."], "caution": "Some of these results are doubtful; see the notes after them.", "values": {"sites": {"Sr": {"Vzz_1e21_V_per_m2": 1.48, "asymmetry": 0.0, "isotope": "87Sr", "quadrupole_coupling_size_MHz": 10.9, "highest_NQR_line_MHz": 1.82}, "Pt": {"Vzz_1e21_V_per_m2": -1.98, "asymmetry": 0.0}, "Au": {"Vzz_1e21_V_per_m2": 9.08, "asymmetry": 0.0, "Vzz_axis": "along c", "isotope": "197Au", "quadrupole_coupling_size_MHz": 120, "highest_NQR_line_MHz": 60.1}, "In1": {"Vzz_1e21_V_per_m2": 3.43, "asymmetry": 0.0, "isotope": "115In", "quadrupole_coupling_size_MHz": 63.9, "highest_NQR_line_MHz": 10.7}, "In2": {"Vzz_1e21_V_per_m2": -6.21, "asymmetry": 0.0, "isotope": "115In", "quadrupole_coupling_size_MHz": 116, "highest_NQR_line_MHz": 19.3}}}, "structure": {"origin_choice": 2, "cell": {"a": 4.781, "c": 10.627}, "sites": [["Sr", "2c", 0.25, 0.25, 0.2446], ["Pt", "2c", 0.25, 0.25, 0.6227], ["Au", "2a", 0.75, 0.25, 0], ["In", "2b", 0.75, 0.25, 0.5], ["In", "2c", 0.25, 0.25, 0.8691]], "relaxed_in": "r²SCAN", "starting_structure": "a calculated one from the Open Quantum Materials Database"}, "ground_state": {"method": "r²SCAN", "program": "dft", "energy_above_hull_meV_per_atom": 21, "magnetic_order": "none"}, "notes_on_the_results": {"notes": ["By Löwdin's projections in the DFT code, Au's d orbitals hold 9.68 electrons, and dxy + dx²−y² − (dxz + dyz)/2 − dz² is 0.00, with z along the axis of Vzz. These counts move charge from anions to cations, so they compare only between sites with like neighbours, and to about 0.03 electron. A positive imbalance makes Vzz more positive, but uneven p orbitals, which aren't counted, often outweigh it.", "The gradient at Pt is what is left of large parts that cancel.", "The gradient at Au is less sure than the known error says. Those of linear gold(I) were 11 to 38% too small, and those of square-planar gold(III) up to 1.9 mm/s off, most of all where the measured one is near zero.", "At Sr, Pt, In1 and In2, a coarser mesh of k-points may change the gradient by up to a quarter, or by 0.04 × 10²¹ V/m² where it is small."]}, "run_times": {"this_property": ["r²SCAN single point with electric field gradients (10 atoms, 1,620 k-points): 1.9 min on 4 vCPUs (Intel Xeon).", "r²SCAN single point with electric field gradients on a coarser k-mesh as a check (10 atoms, 768 k-points): 24 s on 4 vCPUs (Intel Xeon).", "r²SCAN single point (10 atoms, 384 k-points): 28 s on 4 vCPUs (AMD EPYC).", "Together these used 11 vCPU-minutes."]}}